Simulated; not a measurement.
{"formula": "La4Ni3FeO12", "space_group": "P-1", "property": "band gap", "method": {"name": "HSE06, without phonons or spin–orbit coupling", "program": "dft", "known_error": "In our tests HSE06 and r²SCAN disagreed on which magnets are half-metals, as on Co₂MnSi and Co₂FeSi, and we have no test of one spin's gap against measurement."}, "notes": ["HSE06 exaggerates a metal's splitting of the spins, and can make a half-metal of one that really has no such gap, or no moments.", "The calculation keeps the crystal's symmetry, so it could miss a gap that needs orbitals or charges to order, or atoms to pair.", "The remaining notes are on the crystal's structure and ground state.", "r²SCAN+U can choose the wrong magnetic order, or give one to a crystal that really has none."], "caution": "The crystal's structure or ground state is in some doubt; see the notes after the results.", "values": {"band_gap_eV": 0.0, "gap_of_one_spin_eV": 3.83, "sizes_of_the_largest_moments_within_atomic_spheres_μB": {"Fe": 3.71, "Ni": 1.35}}, "structure": {"cell": {"a": 5.432, "b": 5.429, "c": 9.495, "alpha": 90.89, "beta": 106.21, "gamma": 118.99}, "sites": [["La", "2i", 0.245, 0.1208, 0.3689], ["La", "2i", 0.2538, 0.6271, 0.8807], ["Ni", "1a", 0, 0, 0], ["Ni", "2i", 0.4982, 0.748, 0.2506], ["Fe", "1g", 0, 0.5, 0.5], ["O", "2i", 0.1888, 0.5967, 0.3473], ["O", "2i", 0.1983, 0.1059, 0.8488], ["O", "2i", 0.2423, 0.3991, 0.0988], ["O", "2i", 0.245, 0.9016, 0.5953], ["O", "2i", 0.3081, 0.934, 0.1251], ["O", "2i", 0.3066, 0.4337, 0.6223]], "relaxed_in": "r²SCAN+U (U = 2.4 eV on Ni and 2.5 eV on Fe)", "starting_structure": "a calculated one from the Materials Project"}, "ground_state": {"method": "r²SCAN+U", "program": "dft", "energy_above_hull_meV_per_atom": 2, "band_gap_eV": 0.0, "magnetic_order": "ferromagnetic"}, "notes_on_the_results": {"notes": ["It is a half-metal in HSE06: the minority spin has a gap of 3.83 eV, with the Fermi level about 1.7 eV above the gap's lower edge.", "In r²SCAN+U it is a half-metal too.", "The remaining notes are on the crystal's structure and ground state.", "The crystal comes out as a metal with its U, which suits insulators: a U favours moments, and an order of charges or orbitals that would open a gap can be missed."]}, "run_times": {"this_property": ["HSE06 single point with band energies, 2 runs (20 atoms, 75 k-points, bands at 17 k-points, spin-polarised): 2.5 to 2.8 min each on 16 vCPUs (AMD EPYC).", "PBEsol+U single point, 6 runs (20 atoms, 12 k-points, spin-polarised): 11 to 99 s each on 4 vCPUs, summing to 3.4 min.", "PBEsol+U search for the lowest filling of the orbitals (20 atoms, 12 k-points, spin-polarised, light settings): 81 s on 4 vCPUs (AMD EPYC).", "Together these used 1.7 vCPU-hours."]}}